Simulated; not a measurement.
{"formula": "Er2Mn3Si5", "space_group": "P4/mnc", "property": "relaxed structure and formation energy", "method": {"name": "r²SCAN", "program": "our DFT code", "known_error": "On magnetic metals in our tests, it missed measured formation enthalpies by 0.08 eV per atom and volumes by 2% on average. Its competing phases and elements may have used any of our builds. Put on one zero, their energies agreed within 0.13 meV per atom in nine of ten, but about one magnetic run in fifty ended in another state."}, "notes": ["A learned potential took the relaxation's first steps, and DFT finished it. No distortion of lower symmetry was looked for, except any that an order of spins or orbitals brings, so the crystal may be unstable against one.", "The hull is built from a list of measured and predicted phases of these elements, in the same method. Most of those were relaxed by a learned potential and then loosely by DFT, which in a few left the potential's cell as it was.", "The states at the Fermi level are averaged over about 0.1 eV.", "A label such as Mn1 counts that element's sites, in the structure's order.", "Er is calculated as trivalent, with its 4f electrons held in the core, so their moment and levels are left out. Its PAW file is pslibrary's, regenerated with an added f projector that was set by agreement with VASP.", "Holding 4f in the core leaves false steps in formation energy from one lanthanide to the next. The energy above the hull mostly cancels these steps. A frozen 4f shell overstates the lanthanides' contraction.", "r²SCAN can give a metal moments that are too large, or that the real one lacks, and can choose the wrong order."], "caution": "Some of these results are doubtful; see the notes after them.", "structure": {"cell": {"a": 10.553, "c": 5.455}, "sites": [["Er", "8h", 0.0742, 0.24, 0], ["Mn", "4d", 0, 0.5, 0.25], ["Mn", "8h", 0.3612, 0.618, 0], ["Si", "4e", 0, 0, 0.2258], ["Si", "8g", 0.1755, 0.6755, 0.25], ["Si", "8h", 0.1827, 0.4785, 0]], "relaxed_in": "r²SCAN", "before_relaxation": {"source": "a measured one from the Crystallography Open Database", "space_group": "P4/mnc", "cell": {"a": 10.56, "c": 5.398}, "sites": [["Er", "8h", 0.0748, 0.2384, 0], ["Mn", "4d", 0, 0.5, 0.25], ["Mn", "8h", 0.3562, 0.6198, 0], ["Si", "4e", 0, 0, 0.241], ["Si", "8g", 0.1745, 0.6745, 0.25], ["Si", "8h", 0.1856, 0.478, 0]]}}, "values": {"formation_energy_eV_per_atom": -0.593, "energy_above_hull_meV_per_atom": 0, "band_gap_eV": 0.0, "states_at_fermi_level_per_eV_per_atom": 0.41, "unenhanced_sommerfeld_coefficient_mJ_per_K2_per_mol_of_atoms": 0.97, "density_g_per_cm3": 6.99, "volume_Å3_per_atom": 15.19, "magnetic_order_without_4f_moments": "ferrimagnetic", "kind_of_order_is_decided_in_this_method": false, "net_moment_without_4f_moments_μB_per_formula_unit": 1.7, "dimensions_of_bonding": 3, "is_polar": false, "nearest_neighbours_Å": {"Mn–Si": 2.37, "Er–Si": 2.76}, "neighbours": {"Er": "9 Si at 2.76 to 3.10 Å and 4 Mn (2 at 3.09 and 2 at 3.16 Å)", "Mn1": "6 Si (4 at 2.37 and 2 at 2.62 Å), 2 Mn at 2.73 Å and 4 Er at 3.16 Å", "Mn2": "6 Si (1 at 2.39, 3 at 2.44 and 2 at 2.46 Å), 2 Mn at 2.72 Å and 2 Er at 3.09 Å", "Si1": "4 Mn at 2.44 Å, 1 Si at 2.46 Å and 4 Er at 2.92 Å", "Si2": "3 Mn (2 at 2.46 and 1 at 2.62 Å), 4 Si (2 at 2.49 and 2 at 2.73 Å) and 4 Er (2 at 3.05 and 2 at 3.10 Å)", "Si3": "4 Mn (2 at 2.37, 1 at 2.39 and 1 at 2.44 Å), 2 Si at 2.49 Å and 3 Er (1 at 2.76 and 2 at 2.90 Å)"}, "shortest_distances_of_other_pairs_Å": {"Er–Er": 3.75}, "lowest_mixture_of_other_formulas": [{"formula": "ErMn2Si2", "space_group": "I4/mmm", "share_of_atoms": 0.57, "formation_energy_eV_per_atom": -0.641, "structure_is_from": "the Materials Project"}, {"formula": "Er10Si17", "space_group": "Imm2", "share_of_atoms": 0.232, "formation_energy_eV_per_atom": -0.702, "structure_is_by_analogy": true}, {"formula": "Mn4Si7", "space_group": "C2/m", "share_of_atoms": 0.198, "formation_energy_eV_per_atom": -0.258, "structure_is_from": "our own calculations"}], "energy_above_that_mixture_meV_per_atom": -14}, "measured": ["Measured at an unlisted temperature: a = 10.560 Å and c = 5.398 Å (Nirmala et al., Journal of Alloys and Compounds 347, 9, 2002; COD 1531954). The relaxed volume is 0.9% larger. In the measured cell, the relaxed fractional coordinates put every atom within 0.09 Å of its measured place. One Mn atom's 2 nearest Mn in the measured crystal lie at a mean of 2.80 Å, and in the relaxed one the same atoms lie at a mean of 2.72 Å. Either the calculation or the measurement may be at fault, since published coordinates are often much less sure than the cell.", "Measured: volume 15.05 Å³/atom (diffraction)."], "notes_on_the_results": {"notes": ["The formation energy is relative to hcp Er (taken without spin, though weak 5d moments would lower that metal by about 20 meV per atom in r²SCAN with 4f frozen), antiferromagnetic δ-Mn (lower in r²SCAN than its usual form) and diamond Si.", "Learned potentials relaxed some other structures of this formula and put them higher, and DFT didn't calculate them, so one may still be lower. The nearest is in space group Ibam, and is estimated to lie about 30 meV per atom higher.", "The relaxed crystal is itself among the listed phases, one from the Materials Project, and the Materials Project or the COD lists a sample in its space group.", "The magnetic order is undecided, since the lowest states are too close to rank with confidence.", "In its magnetic order, a distortion shifts atoms by up to 0.06 Å, which is averaged out in the structure that is given."]}, "run_times": {"relaxation_and_ground_state": ["The learned potential PET-OMat, first guess at the structure, which DFT may not use (40 atoms): 9 s on 4 vCPUs (AMD EPYC).", "Our DFT code, r²SCAN single point, 63 runs: from 12 s (40 atoms, 72 k-points, light settings) to 3.8 min (80 atoms, 96 k-points, spin-polarised) on 16 vCPUs (AMD EPYC), summing to 59 min.", "Our DFT code, r²SCAN relaxation, 11 runs (spin-polarised): from 55 s (40 atoms, 72 k-points, 6 steps) to 3.5 min (80 atoms, 36 k-points, 6 steps) on 16 vCPUs (AMD EPYC), summing to 20 min.", "Our DFT code, r²SCAN single point, 3 runs (spin-polarised, light settings): from 3.3 min (40 atoms, 72 k-points) to 5.5 min (80 atoms, 40 k-points) on 16 vCPUs (AMD EPYC), summing to 12 min.", "Our DFT code, r²SCAN single point with band energies (40 atoms, 192 k-points, bands at 76 k-points, spin-polarised): 1.8 min on 16 vCPUs (AMD EPYC).", "Together these used 25 vCPU-hours."]}}